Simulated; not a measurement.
{"formula": "Mg2Si", "space_group": "Fm-3m", "property": "point defect", "of": {"defect": "C on Si's site"}, "method": {"name": "r²SCAN supercell at one k-point, searched from several starting structures in PBEsol, corrected for its size, and set against HSE06's band edges, with the energies of the states that are stable or nearly so from a larger supercell of 108 atoms", "program": "VASP 6.6.1, with our DFT code for the band edges and the permittivity, and pydefect 0.10.1 for the correction", "known_error": "This sort of defect wasn't checked systematically, but donors' levels deeper than 0.1 eV were 0.4 eV from measured ones on average, and anion vacancies' 0.6 eV; formation energies were 0.5 eV off for Schottky and Frenkel pairs, nearly all in halides, and a like calculation of neutral oxygen vacancies was 0.8 eV off; those tests had no larger supercell."}, "notes": ["Charges from +2 to −2 were calculated, in a supercell of 48 atoms whose images lie 11.0 Å apart. There, at one mean-value k-point, away from Γ, VASP relaxed twelve defect structures with PBEsol, and then, with r²SCAN, the best at each charge that the defect held. A relaxation stops, often at its first step in the second functional, once it is predicted to gain under 4 meV more in the first or 8 meV in the second, and that gain is counted. One that runs out of steps may have up to 50 meV left. The size correction (after Kumagai and Oba) uses a static permittivity of 19.7.", "Aligned by the mean electrostatic potential, HSE06's valence-band top lies 0.18 eV below r²SCAN's, and its conduction-band bottom 0.06 eV below r²SCAN's, whose gap is 0.45 eV with the supercell's settings. Unless it is said below, a deep level stays put while those edges move, so its depth changes by that edge's shift.", "An electron that might trap itself beside it wasn't sought. Only the nearest neighbours are listed, so longer bonds may be left out."], "caution": "The crystal's structure or ground state is in some doubt; see the notes after the results.", "values": {"host_band_gap_eV": 0.56, "stable_charges": [0], "transition_levels": [], "formation_energy_with_fermi_level_at_valence_band_top_eV": {"0": 1.66}, "formation_energy_with_fermi_level_in_mid_gap_eV": 1.66, "growth_for_these_energies": {"favours_the_defect": "most", "chemical_potentials_from_elements_at_0_K_eV": {"C": 0.0, "Si": -0.61}, "in_equilibrium_with": ["elemental C", "elemental Mg"]}}, "structure": {"cell": {"a": 6.338}, "sites": [["Mg", "8c", 0.25, 0.25, 0.25], ["Si", "4a", 0, 0, 0]], "relaxed_in": "r²SCAN", "starting_structure": "a measured one from the Crystallography Open Database"}, "ground_state": {"method": "r²SCAN", "program": "our DFT code", "energy_above_hull_meV_per_atom": 0, "magnetic_order": "none"}, "notes_on_the_results": {"notes": ["With r²SCAN, VASP also relaxed the states that are stable or nearly so in a larger supercell, of 108 atoms whose images lie 14.2 Å apart, and corrected them likewise. That changed their energies by −0.01 eV at 0. The results include those changes, while the structures and any other state's energy are the first cell's. Counting from the valence-band top, the first cell alone gave no level in the gap.", "The defect is neutral at every Fermi level, with no level in the gap.", "At a charge of 0, it has 8 Mg at 2.54 to 2.58 Å, where Si had 8 Mg at 2.74 Å.", "The remaining notes are on the crystal's structure and ground state.", "In r²SCAN, a gap as narrow as this crystal's is often half the real one, or less."]}, "run_times": {"this_property": ["Our DFT code, r²SCAN single point (3 atoms, 5×5×5 k-mesh): 4 s on 4 vCPUs (AMD EPYC).", "Our DFT code, HSE06 single point with band energies (3 atoms, 6×6×6 k-mesh, bands at 1 k-point): 7 s on 16 vCPUs (AMD EPYC).", "Our DFT code, r²SCAN single point with band energies (3 atoms, 7×7×7 k-mesh, bands at 4 k-points): 4 s on 4 vCPUs (AMD EPYC).", "Our DFT code, r²SCAN DFPT Γ-point phonons, permittivity and Born charges with their ground state (3 atoms, 6×6×6 k-mesh, 9×9×9 k-mesh for the density and further k-points of its own for the field's response): 16 s on 4 vCPUs (AMD EPYC).", "pydefect, finite-size charge corrections, 11 runs: 2 to 3 s each on 4 vCPUs (AMD EPYC), summing to 31 s.", "Its runs, timed or not, include those on the perfect crystal, and any on an element, but not those behind its hull of competing phases."]}}